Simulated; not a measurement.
{"property": "core-level binding energies and their shifts (XPS)", "surface": "bare GaN(10-10)", "species": "SiHCl3 (trichlorosilane), after a reaction on the surface. It is split into Cl2HSi (bonded to the surface's Ga and N) and Cl (bonded to the surface's Ga). Within the adsorbate 1 Si–Cl bond opened.", "structure_from": "r²SCAN+rVV10 in our DFT code relaxed it, after a search with a learned potential. That search was for the whole adsorbate and met this product on the way, so other products may lie lower, and the barrier to it wasn't calculated. In that functional it lies at -3.16 eV from the clean slab and the free adsorbate.", "series": ["Core levels of the products of the adsorption of the chlorosilanes on bare GaN(10-10), changing the number of Cl", "Core levels of the products of the adsorption of SiHCl3 on the bare nonpolar faces of hexagonal semiconductors, changing the compound"], "slab": "The slab was cut from the bulk crystal, with 4 bilayers and a bare, relaxed back. The lowest 2 are held. Here its cell has 48 Ga, 48 N, Si, H and 3 Cl in all, on 0.99 nm², which makes 1.01 of the added species per nm².", "definition": "A binding energy is the energy that takes one electron out of that atom's core shell, with the other electrons relaxed and the nuclei held, as in the main line of an X-ray photoelectron spectrum (XPS). It counts from the clean face's vacuum level, with the substrate's own lines held where they are on the clean face, as spectra are aligned in practice. A measured spectrum counts from the sample's Fermi level, and so lies several eV lower, so it's the distances between the lines here, the substrate's included, that compare with one. A shift is this line less the other, so that a positive one is a higher binding energy. Its initial-state part is the change in the depth of the shell's Kohn–Sham level without a hole, and its final-state part is the rest, which is negative where the hole is better screened. Satellites, multiplets and vibrations are left out.", "method": "Plane-wave PAW DFT in VASP 6.6.1, in r²SCAN, HSE06 and PBEsol, all on that one structure, with a cutoff of 450 eV, real-space projectors, Gaussian smearing of 0.05 eV, the Γ point, and the Coulomb kernel cut off across the vacuum. The PAW files are Ga_d, N_GW, Si_GW, H and Cl_GW. Each energy is the difference of two self-consistent total energies, with and without the hole (ΔSCF). The hole is spherical and has no spin, and the rest of the core is frozen. The runs have no spin. The electron leaves the slab. Our own classical correction turns the thin slab, with a hole in every cell, into a thick solid with one hole. It treats the hole as a charge in a layered dielectric (after Komsa and Pasquarello, Phys. Rev. Lett. 110, 095505, 2013), whose permittivity is the slab's own answer to a field in r²SCAN. With a hole the bands' fillings are held, with few or no empty bands, so VASP's warnings of too few bands and of their order are expected. The energy is minimised until a step gains under 3 meV, or for at most 16 steps (twice, if those still gain over 30), in PBEsol from the ground state's orbitals, and then in each other functional from the last one's. That aims at the state which grows out of the ground state, though where the hole pulls an empty level down, electrons can drift into it. Charges are Bader's, from critic2, and count the hole's own. They're only a rough guide to a shift, since a hole makes its atom's basin swell, and the border between two atoms of one element moves easily. So a species' gain of Bader electrons overstates what the hole draws from the slab, most of all where its atom is bonded to the surface. A bond here is a distance within about 0.4 Å of the sum of two covalent radii. For H that is 0.3 Å, so a line's fragment may be named without an H that bridges to the surface.", "scale": "The calculation gives only differences, so each functional is made to match one measured line of each element, which no shift depends on: Si 2p3/2 at 107.1 eV in SiH4 gas (our estimate from the 107.3 eV that Ozaki et al., 2016 give for Si 2p, which we take for the doublet's centre); Cl 2p3/2 at 207.39 eV in HCl gas (as given by Beach, 1985); Ga 2p3/2 at 1116.4 eV from the Fermi level in gallium (as given by the X-Ray Data Booklet), with HSE06 made to match r²SCAN on GaMe3 gas instead; N 1s at 405.52 eV in NH3 gas (as given by Jana and Herbert, 2023). ", "known_errors": "Our lab check was on OH, water and small molecules on oxides, half of them on TiO₂. r²SCAN missed 14 measured shifts between two lines of one element in one sample by 0.30 eV on average, or 11% of their mean size (HSE06 by 0.31 eV and PBEsol by 0.29 eV), and by 1.1 at most, and had the right sign in 14 of the 14 of 0.2 eV or more. It missed 4 distances between lines of unlike elements by 0.34 eV on average, or 0.16% (HSE06 by 0.26 eV and PBEsol by 0.53 eV), and by 0.5 at most. That met our own marks. It had no case like this one, with such a species on this sort of substrate, so these values' errors may be larger. The scale of Ga is set in a metallic crystal, and carries over to other materials less well. On such scales r²SCAN's binding energies of gases were off from measurements by -0.1 to +0.1 eV for Sn, -1.2 to -0.3 eV for Ti, -1.1 to -0.3 eV for Cr, +0.3 to +0.4 eV for Fe and +0.2 to +0.9 eV for Co (at most 0.3%), and no other element was tested. A distance between such a line and another element's has that error too, and shifts between like compounds should be surer. On the molecules by which we chose the PAW files, r²SCAN's shifts differed on average from those of all-electron PySCF, whose whole core relaxes, by 0.18 eV for Si (7%; 6 molecules; 0.11 eV in the final-state part alone), 0.09 eV for Cl (3%; 7 molecules; 0.03 eV in the final-state part alone), 0.04 eV for Ga (2%; 4 molecules; 0.29 eV in the final-state part alone) and 0.04 eV for N (1%; 8 molecules; 0.02 eV in the final-state part alone). In tests on a few insulators and semiconductors, a line moved by 0.03 eV on average and 0.16 at most with the holes twice as far apart, at the same coverage (21 holes, in PBEsol); by 0.03 eV on average and 0.10 at most with a thicker slab (9 holes, in PBEsol); by 0.01 eV on average and 0.08 at most with a finer k-mesh (15 holes, in PBEsol); by 0.03 eV on average and 0.13 at most with a cutoff of 600 eV and exact projectors (9 holes, in r²SCAN). Between our thin slabs of one compound, the distance of the substrate's own lines from each other varies by up to about 0.4 eV (0.7 in SrTiO₃). No shift of a surface species from a free molecule was checked against measurements, and such a one also has the error of the face's vacuum level. The lines are for this coverage, and include the field of the species in the other cells. In three PBEsol tests outside metals, a quarter of the coverage moved a line by 0.14 to 0.37 eV, or 14 to 27% of the species' change to the vacuum level. A line also depends on its structure: bonds 0.02 Å shorter moved one molecule's Hf 4f by 0.22 eV.", "substrate": {"about": "Its own lines are of a hole on one atom near the clean slab's middle, which is only 5 Å under its outermost atoms, moved by their initial-state shifts to the mean of that element's atoms there.", "binding_energy_eV": {"Ga 2p3/2": {"r²SCAN": 1121.56, "HSE06": 1121.52, "PBEsol": 1121.49}, "N 1s": {"r²SCAN": 401.79, "HSE06": 401.79, "PBEsol": 402.08}}, "electronic_permittivity_in_the_slab's_middle_in_r²SCAN": 5.9, "change_of_the_vacuum_level_from_the_clean_face's_in_r²SCAN_eV": 0.29}, "lines": [{"line": "Si 2p3/2", "atom": "Si1", "which_is": "Si in Cl2HSi, bonded to H and 2 Cl, and to N of the surface", "atoms_like_it_with_itself": 1, "bond_lengths_ang": {"H": [1.46], "Cl": [2.03, 2.17], "surface N": [1.72]}, "height_over_the_clean_face's_outermost_heavy_atom_ang": 1.8, "binding_energy_eV": {"r²SCAN": 107.52, "HSE06": 107.56, "PBEsol": 107.38}, "shifts": [{"from": "free SiHCl3's Si bonded to H and 3 Cl", "eV": {"r²SCAN": -2.03, "HSE06": -2.04, "PBEsol": -2.0}, "initial-state_part_in_r²SCAN_eV": -0.46, "final-state_part_in_r²SCAN_eV": -1.57}], "in_r²SCAN": {"bader_charge_without_and_with_the_hole_e": [2.82, 2.26], "species'_gain_of_bader_electrons_with_the_hole": 0.45, "correction_for_the_hole's_images_already_included_eV": 3.47}}, {"line": "Cl 2p3/2", "atom": "Cl2", "which_is": "Cl in Cl2HSi, bonded to Si, and to Ga of the surface", "atoms_like_it_with_itself": 1, "bond_lengths_ang": {"Si": [2.17], "surface Ga": [2.42]}, "height_over_the_clean_face's_outermost_heavy_atom_ang": 2.1, "binding_energy_eV": {"r²SCAN": 205.3, "HSE06": 205.27, "PBEsol": 205.26}, "shifts": [{"from": "free SiHCl3's Cl bonded to Si", "eV": {"r²SCAN": -1.3, "HSE06": -1.33, "PBEsol": -1.33}, "initial-state_part_in_r²SCAN_eV": 0.53, "final-state_part_in_r²SCAN_eV": -1.83}], "in_r²SCAN": {"bader_charge_without_and_with_the_hole_e": [-0.71, -0.01], "species'_gain_of_bader_electrons_with_the_hole": 0.22, "correction_for_the_hole's_images_already_included_eV": 3.47}}, {"line": "Cl 2p3/2", "atom": "Cl3", "which_is": "Cl, bonded to Ga of the surface", "atoms_like_it_with_itself": 1, "bond_lengths_ang": {"surface Ga": [2.19]}, "height_over_the_clean_face's_outermost_heavy_atom_ang": 2.1, "binding_energy_eV": {"r²SCAN": 203.5, "HSE06": 203.45, "PBEsol": 203.57}, "shifts": [{"from": "free SiHCl3's Cl bonded to Si", "eV": {"r²SCAN": -3.1, "HSE06": -3.15, "PBEsol": -3.02}, "initial-state_part_in_r²SCAN_eV": -1.28, "final-state_part_in_r²SCAN_eV": -1.82}], "in_r²SCAN": {"bader_charge_without_and_with_the_hole_e": [-0.62, 0.07], "species'_gain_of_bader_electrons_with_the_hole": 0.26, "correction_for_the_hole's_images_already_included_eV": 3.45}}, {"line": "Cl 2p3/2", "atom": "Cl4", "which_is": "Cl in Cl2HSi, bonded to Si", "atoms_like_it_with_itself": 1, "bond_lengths_ang": {"Si": [2.03]}, "height_over_the_clean_face's_outermost_heavy_atom_ang": 2.9, "binding_energy_eV": {"r²SCAN": 204.87, "HSE06": 204.83, "PBEsol": 204.86}, "shifts": [{"from": "free SiHCl3's Cl bonded to Si", "eV": {"r²SCAN": -1.73, "HSE06": -1.76, "PBEsol": -1.73}, "initial-state_part_in_r²SCAN_eV": -0.31, "final-state_part_in_r²SCAN_eV": -1.42}], "in_r²SCAN": {"bader_charge_without_and_with_the_hole_e": [-0.74, 0.02], "species'_gain_of_bader_electrons_with_the_hole": 0.19, "correction_for_the_hole's_images_already_included_eV": 3.64}}, {"line": "Ga 2p3/2", "atom": "Ga5", "which_is": "surface Ga bonded to 3 N, and to Cl of the species", "atoms_like_it_with_itself": 2, "bond_lengths_ang": {"N": [1.81, 1.92, 1.92], "species Cl": [2.42]}, "height_over_the_clean_face's_outermost_heavy_atom_ang": -0.2, "binding_energy_eV": {"r²SCAN": 1122.02, "HSE06": 1122.0, "PBEsol": 1121.91}, "shifts": [{"from": "the substrate's own line", "eV": {"r²SCAN": 0.46, "HSE06": 0.49, "PBEsol": 0.42}, "initial-state_part_in_r²SCAN_eV": 0.37, "final-state_part_in_r²SCAN_eV": 0.09}], "in_r²SCAN": {"bader_charge_without_and_with_the_hole_e": [1.57, 1.88], "range_of_the_like_atoms'_initial-state_shifts_from_this_one_eV": [0.0, 0.3], "correction_for_the_hole's_images_already_included_eV": 3.15}}, {"line": "N 1s", "atom": "N6", "which_is": "surface N bonded to 3 Ga, and to Si of the species", "atoms_like_it_with_itself": 1, "bond_lengths_ang": {"Ga": [2.01, 2.02, 2.02], "species Si": [1.72]}, "height_over_the_clean_face's_outermost_heavy_atom_ang": 0.2, "binding_energy_eV": {"r²SCAN": 402.69, "HSE06": 402.72, "PBEsol": 402.88}, "shifts": [{"from": "the substrate's own line", "eV": {"r²SCAN": 0.9, "HSE06": 0.93, "PBEsol": 0.8}, "initial-state_part_in_r²SCAN_eV": 0.57, "final-state_part_in_r²SCAN_eV": 0.33}], "in_r²SCAN": {"bader_charge_without_and_with_the_hole_e": [-1.88, -1.51], "correction_for_the_hole's_images_already_included_eV": 3.25}}], "agreement_of_the_functionals": {"shifts_whose_sign_they_agree_on": 6, "shifts_whose_sign_they_disagree_on": 0, "their_mean_span": "0.07 eV, or 5% of the shifts' mean size"}, "clean_face's_top_atoms'_binding_energies_in_r²SCAN_eV": ["N bonded to 3 Ga, 0.0 Å deep: 400.98", "Ga bonded to 3 N, 0.3 Å deep: 1122.21", "Ga bonded to 4 N, 0.8 Å deep: 1121.22", "N bonded to 4 Ga, 0.9 Å deep: 402.21"], "structure": {"about": "In Å, with z along the outward normal. The atoms with lines are numbered, and the rest of the species and the slab's nearest atoms follow.", "cell_ang": [[10.845, 0.0, 0.0], [-4.937, 9.095, 0.0], [0.0, 0.0, 23.0]], "atoms": ["Si1 0.00 0.00 0.00", "Cl2 -1.16 1.81 0.25", "Cl3 1.32 -2.72 0.28", "Cl4 1.63 0.54 1.08", "Ga5 -1.36 2.66 -2.01", "N6 0.25 -0.29 -1.68", "H -0.89 -0.93 0.70", "N -2.22 4.26 -1.91", "N -2.36 1.20 -2.76", "N 0.42 2.71 -2.72", "Ga 1.39 1.04 -2.67", "Ga -1.48 -0.52 -2.69", "Ga 1.20 -2.06 -1.81", "Ga -3.91 4.06 -2.66", "Ga -1.12 5.56 -2.65", "Ga -2.69 1.81 -4.62", "Ga 0.09 3.32 -4.61", "N -2.52 -1.81 -1.82", "Ga -4.14 1.17 -2.10", "Ga 1.42 4.19 -2.09", "N 3.05 1.21 -1.85", "N 2.86 -1.81 -2.72", "N 0.09 -3.32 -2.75", "N 1.62 0.46 -4.54", "N -1.12 -1.04 -4.55", "N -3.63 3.50 -4.59", "N -0.82 5.03 -4.58", "N -0.98 1.98 -5.49"]}, "run_times": ["the ground state of a slab in VASP, in PBEsol and then r²SCAN and then HSE06, with its answer to a field (101 atoms): 1,136 s on 16 vCPUs (AMD EPYC).", "a core hole of a slab in VASP, in PBEsol and then r²SCAN and then HSE06, 6 runs (101 atoms): 820 to 1,522 s each on 16 vCPUs (AMD EPYC, Intel Xeon)."]}